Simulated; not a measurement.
{"formula": "Hf2FeB2", "space_group": "Cmmm", "property": "magnetic moments under pressure", "method": {"name": "r²SCAN, from cells of slightly less and more volume with the shape and atoms relaxed, at 0 K", "program": "dft", "known_error": "In our tests of r²SCAN on three strongly magnetic metals, the net moment's fall with pressure was within 12% of the measured one in two of them, but three times too small in YFe₂, and in 29 crystals whose d ln m/d ln V was 1 or more, another meta-GGA found no magnetic order in half, and typically differed by a factor of two in the rest."}, "notes": ["The values leave out spin–orbit coupling.", "The remaining notes are on the crystal's structure and ground state.", "r²SCAN puts the magnetic metals Cr, Fe and Co too low in energy beside many of their compounds, so one that has been made can seem unstable, most of all where that element is among its competing phases.", "r²SCAN can give a metal moments that are too large, or that the real one lacks, and can choose the wrong order."], "caution": "Some of these results are doubtful; see the notes after them.", "structure": {"cell": {"a": 3.164, "b": 11.563, "c": 3.373}, "sites": [["Hf", "4i", 0, 0.1318, 0], ["Fe", "2c", 0.5, 0, 0.5], ["B", "4j", 0, 0.2908, 0.5]], "relaxed_in": "r²SCAN", "starting_structure": "a calculated one from the Open Quantum Materials Database"}, "values": {"log_moment_slope_with_log_volume": 5.22, "hydrostatic_bulk_modulus_GPa": 176}, "ground_state": {"method": "r²SCAN", "program": "dft", "energy_above_hull_meV_per_atom": 76, "magnetic_order": "antiferromagnetic"}, "notes_on_the_results": {"notes": ["With 2% less and more volume (steps of 0.02 in ln V), and the shape and atoms relaxed, in the same magnetic order, the pressure changes by +3.82 and −3.22 GPa, which is a bulk modulus of 176 GPa. Each 1% of volume changes a by 0.26%, b by 0.36% and c by 0.38%.", "The integral of the spin density's size, which is 0.46 μB per atom, changes by −8.84% when squeezed and by +12.05% when stretched, so d ln m/d ln V is 5.22.", "Its elastic constants didn't settle whether the structure is mechanically stable, and these results are for it with its symmetry kept."]}, "run_times": {"this_property": ["r²SCAN relaxation in a fixed cell, 8 runs (10 atoms, 660 k-points, spin-polarised): from 15 s to 56 s (both of those: 3 steps) on 16 vCPUs, summing to 4.1 min."]}}